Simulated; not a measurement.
{"formula": "La6TiGe2S14", "space_group": "P3", "property": "electric field gradients and quadrupole couplings", "method": {"name": "r²SCAN", "program": "dft", "known_error": "In our tests on 74 crystals, none a known magnet or with a U, 83 quadrupole couplings lay typically 10% from the measured ones, but small ones can be far off, and in four salts with nearly degenerate d orbitals Fe's Mössbauer splittings were mostly 1.6 to 3 times too large."}, "notes": ["The gradients are for atoms at rest. Vzz is the tensor's principal value of largest size. A coupling is the size of eQVzz/h, for the isotope's tabulated quadrupole moment Q (Stone, IAEA, INDC(NDS)-0833, 2021). A site's number counts its element's sites in the structure's order.", "The gradients are those of the magnetic state, whose order, uneven filling of the orbitals or slight distortion can give a site a gradient or an asymmetry that the structure's symmetry forbids. Where it makes a site's atoms differ, the largest is given. An NQR line leaves out the hyperfine field of that order, which would split it.", "The remaining notes are on the crystal's structure and ground state.", "r²SCAN can choose the wrong magnetic order, or give one to a crystal that really has none."], "caution": "Some of these results are doubtful; see the notes after them.", "structure": {"cell": {"a": 10.375, "c": 5.858}, "sites": [["La", "3d", 0.1257, 0.3569, 0], ["La", "3d", 0.3558, 0.2299, 0.5042], ["Ti", "1a", 0, 0, 0.2345], ["Ge", "1b", "1/3", "2/3", 0.5814], ["Ge", "1c", "2/3", "1/3", 0.0895], ["S", "1b", "1/3", "2/3", 0.2095], ["S", "1c", "2/3", "1/3", 0.7173], ["S", "3d", 0.0865, 0.2417, 0.4707], ["S", "3d", 0.1083, 0.5877, 0.7297], ["S", "3d", 0.2417, 0.158, 0.001], ["S", "3d", 0.522, 0.1081, 0.2365]], "relaxed_in": "r²SCAN", "starting_structure": "a guess, made by putting other elements into another crystal's structure, and relaxing or resizing it with learned potentials"}, "values": {"sites": {"La1": {"Vzz_1e21_V_per_m2": -10.6, "asymmetry": 0.89, "Vzz_axis": "at 49° to its shortest bond (to S)", "isotope": "139La", "quadrupole_coupling_size_MHz": 52.6, "highest_NQR_line_MHz": 10.3}, "La2": {"Vzz_1e21_V_per_m2": 8.32, "asymmetry": 0.87, "Vzz_axis": "at 58° to its shortest bond (to S)", "isotope": "139La", "quadrupole_coupling_size_MHz": 41.4, "highest_NQR_line_MHz": 8.16}, "Ti": {"Vzz_1e21_V_per_m2": 5.46, "asymmetry": 0.0, "isotope": "49Ti", "quadrupole_coupling_size_MHz": 32.6, "highest_NQR_line_MHz": 6.98}, "Ge1": {"Vzz_1e21_V_per_m2": -2.64, "asymmetry": 0.0, "isotope": "73Ge", "quadrupole_coupling_size_MHz": 12.5, "highest_NQR_line_MHz": 2.09}, "Ge2": {"Vzz_1e21_V_per_m2": -2.17, "asymmetry": 0.0, "isotope": "73Ge", "quadrupole_coupling_size_MHz": 10.3, "highest_NQR_line_MHz": 1.71}, "S1": {"Vzz_1e21_V_per_m2": 13.7, "asymmetry": 0.0, "isotope": "33S", "quadrupole_coupling_size_MHz": 23.1, "highest_NQR_line_MHz": 11.5}, "S2": {"Vzz_1e21_V_per_m2": 13.4, "asymmetry": 0.0, "isotope": "33S", "quadrupole_coupling_size_MHz": 22.6, "highest_NQR_line_MHz": 11.3}, "S3": {"Vzz_1e21_V_per_m2": 2.38, "asymmetry": 0.59, "isotope": "33S", "quadrupole_coupling_size_MHz": 4.0, "highest_NQR_line_MHz": 2.11}, "S4": {"Vzz_1e21_V_per_m2": 13.6, "asymmetry": 0.09, "isotope": "33S", "quadrupole_coupling_size_MHz": 22.9, "highest_NQR_line_MHz": 11.5}, "S5": {"Vzz_1e21_V_per_m2": 2.78, "asymmetry": 0.35, "isotope": "33S", "quadrupole_coupling_size_MHz": 4.66, "highest_NQR_line_MHz": 2.38}, "S6": {"Vzz_1e21_V_per_m2": 13.7, "asymmetry": 0.08, "isotope": "33S", "quadrupole_coupling_size_MHz": 23.0, "highest_NQR_line_MHz": 11.5}}}, "ground_state": {"method": "r²SCAN", "program": "dft", "energy_above_hull_meV_per_atom": 0, "magnetic_order": "antiferromagnetic"}, "notes_on_the_results": {"notes": ["Where the asymmetry is near 1, Vzz's sign and axis say little.", "The remaining notes are on the crystal's structure and ground state.", "Without a U, the gap in r²SCAN of a compound with moments on an open d shell can be several times too narrow."]}, "run_times": {"this_property": ["r²SCAN single point with electric field gradients (46 atoms, 4×4×4 k-mesh, spin-polarised): 2.0 min on 16 vCPUs (AMD EPYC)."]}}